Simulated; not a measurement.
{"formula": "Co10GaB3", "space_group": "Fm-3m", "property": "plasma frequency and Fermi velocity", "method": {"name": "r²SCAN", "program": "The DFT code and BoltzTraP2 26.3.1", "known_error": "In our tests on 28 metals, its plasma frequencies missed the measured ones by 13% in the median and were mostly too high, most of all in the magnets Fe and FeSn, at 1.7 and 2.6 times the measured."}, "notes": ["BoltzTraP2 interpolated the bands from 1240 irreducible k-points. The sums over the Fermi surface are at 300 K, without spin–orbit coupling. The plasma frequency is Drude's, unscreened. All electrons are taken to have one mean free path λ, which isn't calculated. Correlations that make electrons heavier are left out.", "These are the figures of the magnetic order that is given, and can change much with that order.", "The remaining notes are on the crystal's structure and ground state.", "r²SCAN puts the magnetic metals Cr, Fe and Co too low in energy beside many of their compounds, so one that has been made can seem unstable, most of all where that element is among its competing phases.", "r²SCAN can give a metal moments that are too large, or that the real one lacks, and can choose the wrong order."], "values": {"plasma_frequency_eV": 2.41, "rms_fermi_velocity_1e5_m_per_s": 1.54, "resistivity_times_mean_free_path_1e-16_ohm_m2": 18.8, "spin_polarisation_of_current_percent": 63}, "structure": {"cell": {"a": 10.356}, "sites": [["Co", "32f", 0.3816, 0.3816, 0.3816], ["Co", "48h", 0, 0.1676, 0.1676], ["Ga", "8c", 0.25, 0.25, 0.25], ["B", "24e", 0.2812, 0, 0]], "relaxed_in": "r²SCAN", "starting_structure": "a calculated one from the Alexandria database"}, "ground_state": {"method": "r²SCAN", "program": "dft", "energy_above_hull_meV_per_atom": 64, "magnetic_order": "ferromagnetic"}, "notes_on_the_results": {"notes": ["The mean plasma frequency is 2.17 eV for the majority spin and 1.04 eV for the minority spin, which add in squares. In these sums the two spins have 0.15 and 0.77 states per eV and atom, with root-mean-square velocities of 3.43 and 0.73 × 10⁵ m/s. With one relaxation time, the current's spin polarisation is 63%, in favour of the majority spin."]}, "run_times": {"this_property": ["r²SCAN single point with band energies, 24 runs (28 atoms, 7×7×7 k-mesh, spin-polarised): from 27 s (bands at 20 k-points) to 1.8 min (bands at 160 k-points) on 16 vCPUs (AMD EPYC), summing to 32 min.", "BoltzTraP2, band interpolation and Boltzmann transport, 6 runs (28 atoms): from 13 s (31 bands, 35 irreducible k-points) to 60 s (33 bands, 1,240 irreducible k-points) on 4 vCPUs (AMD EPYC), summing to 2.3 min.", "Together these used 8.7 vCPU-hours."]}}